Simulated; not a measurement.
{"formula": "Y3Rh2Si3", "space_group": "Cmcm", "property": "relaxed structure and formation energy", "method": {"name": "r²SCAN", "program": "dft", "known_error": "On alloys and other crystals with few anions or none in our tests, it missed measured formation enthalpies by 0.05 eV per atom and volumes by 1.5% on average. Its competing phases and elements may have used one too. Put on one zero, their energies agreed within 0.13 meV per atom in nine of ten, but about one magnetic run in fifty ended in another state."}, "notes": ["A learned potential took the relaxation's first steps, and DFT finished it. No distortion of lower symmetry was looked for, except any that an order of spins or orbitals brings, so the crystal may be unstable against one.", "The hull is built from a list of measured and predicted phases of these elements, in the same method. Most of those were relaxed by a learned potential and then loosely by DFT, which in a few left the potential's cell as it was.", "In our tests the cohesive energies of 22 transition metals missed by 0.4 eV per atom on average, and a compound carries its elements' errors in proportion.", "The states at the Fermi level are averaged over about 0.1 eV.", "A label such as Y1 counts that element's sites, in the structure's order.", "The formation energy is relative to hcp Y (ferromagnetic in r²SCAN, unlike the real metal; the moments lower it by about 40 meV per atom), fcc Rh and diamond Si.", "Our list of phases has no other structure of this formula, so none was compared."], "values": {"formation_energy_eV_per_atom": -1.059, "energy_above_hull_meV_per_atom": 5, "cohesive_energy_eV_per_atom": 5.71, "band_gap_eV": 0.0, "states_at_fermi_level_per_eV_per_atom": 0.47, "unenhanced_sommerfeld_coefficient_mJ_per_K2_per_mol_of_atoms": 1.12, "density_g_per_cm3": 6.04, "volume_Å3_per_atom": 19.12, "magnetic_order": "none", "dimensions_of_bonding": 3, "is_polar": false, "nearest_neighbours_Å": {"Rh–Si": 2.42, "Y–Si": 2.91}, "neighbours": {"Y1": "5 Si (2 at 2.91, 2 at 2.92 and 1 at 3.29 Å), 4 Rh at 3.23 Å and 6 Y (2 at 3.49 and 4 at 3.69 Å)", "Y2": "7 Si at 2.95 to 3.44 Å, 4 Rh (1 at 3.02, 2 at 3.06 and 1 at 3.17 Å) and 5 Y at 3.49 to 3.75 Å", "Rh": "4 Si (2 at 2.42, 1 at 2.47 and 1 at 2.68 Å), 6 Y at 3.02 to 3.23 Å and 2 Rh at 3.11 Å", "Si1": "2 Rh at 2.68 Å and 7 Y (2 at 2.92, 4 at 2.95 and 1 at 3.29 Å)", "Si2": "3 Rh (2 at 2.42 and 1 at 2.47 Å), 1 Si at 2.62 Å and 5 Y (1 at 2.91, 2 at 2.99 and 2 at 3.09 Å) [1 more Y at 3.44 Å]"}, "lowest_mixture_of_other_formulas": [{"formula": "Y2RhSi2", "space_group": "C2/m", "share_of_atoms": 0.625, "formation_energy_eV_per_atom": -1.035, "structure_is_from": "the Materials Project"}, {"formula": "YRhSi", "space_group": "Pnma", "share_of_atoms": 0.375, "formation_energy_eV_per_atom": -1.111, "structure_is_from": "the Materials Project"}], "energy_above_that_mixture_meV_per_atom": 5}, "structure": {"cell": {"a": 4.177, "b": 10.655, "c": 13.749}, "sites": [["Y", "4c", 0, 0.1445, 0.25], ["Y", "8f", 0, 0.4203, 0.1136], ["Rh", "8f", 0, 0.2854, 0.5794], ["Si", "4c", 0, 0.8361, 0.25], ["Si", "8f", 0, 0.1117, 0.0396]], "relaxed_in": "r²SCAN", "before_relaxation": {"source": "a calculated one from the Materials Project", "space_group": "Cmcm", "cell": {"a": 4.178, "b": 10.659, "c": 13.745}, "sites": [["Y", "4c", 0, 0.1438, 0.25], ["Y", "8f", 0, 0.42, 0.1138], ["Rh", "8f", 0, 0.286, 0.5798], ["Si", "4c", 0, 0.8353, 0.25], ["Si", "8f", 0, 0.1114, 0.0394]]}}, "notes_on_the_results": {"notes": ["The relaxed crystal is itself among the listed phases, one from the Materials Project, and the Materials Project or the COD lists a sample in its space group.", "No lower state came from starting with parallel or opposed spins."]}, "run_times": {"relaxation_and_ground_state": ["r²SCAN single point, 3 runs (16 atoms): from 14 s (120 k-points, light settings) to 22 s (40 k-points, spin-polarised) on 4 vCPUs (AMD EPYC), summing to 56 s.", "r²SCAN single point, 9 runs: from 9 s (16 atoms, 120 k-points, spin-polarised, light settings) to 36 s (32 atoms, 90 k-points, spin-polarised, light settings) on 16 vCPUs, summing to 2.4 min.", "r²SCAN relaxation (16 atoms, 180 k-points, 6 steps): 16 s on 16 vCPUs (AMD EPYC).", "r²SCAN single point with band energies (16 atoms, 180 k-points, bands at 147 k-points): 16 s on 16 vCPUs (AMD EPYC).", "Together these used 50 vCPU-minutes."]}}